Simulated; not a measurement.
{"formula": "CoF2", "space_group": "Fm-3m", "property": "electronic permittivity and Born charges", "method": {"name": "HSE06 perturbation theory, with the ions held, on the structure from r²SCAN+U (U = 2.3 eV on Co), in its magnetic order and averaged over that order's domains", "program": "dft", "known_error": "In our tests of HSE06 on 15 magnetic insulators, beside four in which it gave no value or didn't finish, the electronic permittivity was typically 6% from the measured one, and no crystal's mean error was much over 10%, except in two compounds of Eu, whose values were 20 and 51% too high."}, "notes": ["The indices and the reflectance, at normal incidence, hold well below the gap and above the vibrations, and the polarisability is by Clausius and Mossotti's relation.", "The structure's stability wasn't tested in HSE06.", "The remaining notes are on the crystal's structure and ground state.", "In our tests on five chlorides and bromides, the gap in r²SCAN with a U was up to 1.5 eV too narrow. We have tested no fluoride, whose gap may be several eV too narrow.", "r²SCAN+U can choose the wrong magnetic order, or give one to a crystal that really has none."], "caution": "The crystal's structure or ground state is in some doubt; see the notes after the results.", "values": {"electronic_permittivity": 2.62, "refractive_index": 1.62, "principal_refractive_indices": [1.619, 1.619, 1.619], "birefringence": 0.0, "reflectance_below_the_gap": 0.056, "electronic_polarisability_Å3_per_formula_unit": 2.59, "electronic_permittivity_tensor": [[2.62, 0, 0], [0, 2.62, 0], [0, 0, 2.62]], "born_charges_e": [{"site": "Co", "mean": 2.35}, {"site": "F", "mean": -1.18}]}, "measured": ["Measured on CoF2 (rutile, P42/mnm): electronic permittivity 2.25 (single crystal, in the basal plane, 300 K, infrared reflectivity).", "Measured on CoF2 (P42/mnm): refractive index 1.547 (at 589 nm, along c).", "Measured on CoF2 (P42/mnm): refractive index 1.52 (at 589 nm, in the basal plane)."], "structure": {"cell": {"a": 4.982}, "sites": [["Co", "4a", 0, 0, 0], ["F", "8c", 0.25, 0.25, 0.25]], "relaxed_in": "r²SCAN+U (U = 2.3 eV on Co)", "starting_structure": "a calculated one from the Materials Cloud three-dimensional crystals database, as copied in the data set Massive Atomic Diversity"}, "ground_state": {"method": "r²SCAN+U", "program": "dft", "energy_above_hull_meV_per_atom": 36, "magnetic_order": "antiferromagnetic"}, "notes_on_the_results": {"notes": ["The remaining notes are on the crystal's structure and ground state.", "The crystal lies 36 meV per atom above another structure of this formula, a measured one (COD 2103614) in space group P4_2/mnm."]}, "run_times": {"this_property": ["HSE06 single point (12 atoms, 16 k-points, spin-polarised): 24 s on 16 vCPUs (AMD EPYC).", "HSE06 DFPT permittivity and Born charges with their ground state (12 atoms, 16 k-points, spin-polarised): 2.5 min on 16 vCPUs (AMD EPYC).", "Together these used 46 vCPU-minutes."]}}